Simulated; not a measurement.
{"formula": "Mg2CdO3", "space_group": "P-3m1", "property": "point defect", "of": {"defect": "Li on Mg's site"}, "method": {"name": "HSE06 supercell at one k-point, with the atoms held where r²SCAN left them after a search in PBEsol, and corrected for its size", "program": "VASP 6.6.1, with our DFT code for the band gap and the permittivities, and pydefect 0.10.1 for the correction", "known_error": "Only two deep acceptors' levels were checked, which were 0.06 and 0.13 eV deeper than measured; it binds localised holes less deeply than our study in r²SCAN, by up to 2 eV in the widest gaps."}, "notes": ["Charges from +1 to −1 were calculated, in a supercell of 72 atoms whose images lie 9.9 Å apart. There, at one mean-value k-point, away from Γ, VASP relaxed nine defect structures with PBEsol, and then, with r²SCAN, the best at each charge that the defect held. A relaxation stops, often at its first step in the second functional, once it is predicted to gain under 4 meV more in the first or 8 meV in the second, and that gain is counted. One that runs out of steps may have up to 50 meV left. The size correction (after Kumagai and Oba) uses a static permittivity of 12.3 to 13.3 by axis.", "Only the nearest neighbours are listed, so longer bonds may be left out.", "The remaining notes are on the crystal's structure and ground state.", "The gap in r²SCAN is typically 20 to 30% too narrow, by our tests."], "caution": "Some of these results are doubtful; see the notes after them.", "structure": {"cell": {"a": 3.08, "c": 7.702}, "sites": [["Mg", "2d", "1/3", "2/3", 0.344], ["Cd", "1a", 0, 0, 0], ["O", "1b", 0, 0, 0.5], ["O", "2d", "1/3", "2/3", 0.8055]], "relaxed_in": "r²SCAN", "starting_structure": "a calculated one from the Open Quantum Materials Database"}, "values": {"host_band_gap_eV": 3.65, "stable_charges": [0, -1], "further_charges_may_be_stable": true, "transition_levels": [{"charges": "0/-1", "above_valence_band_eV": null, "below_conduction_band_eV": null}]}, "ground_state": {"method": "r²SCAN", "program": "our DFT code", "energy_above_hull_meV_per_atom": 53, "magnetic_order": "none"}, "notes_on_the_results": {"notes": ["VASP then ran HSE06 on two of the defect's structures and on the perfect cell, with the atoms held. Those are the states that were stable in r²SCAN or might become so, and the hybrid hasn't tested any other charge. The valence-band top is the perfect cell's highest level, moved by r²SCAN's step from its k-point to the true top, and the gap of 3.6 eV is HSE06's by our DFT code.", "As the Fermi level rises through the gap, the defect's charge goes from 0 to −1. (0/−1) isn't settled: at a charge of 0, the study in r²SCAN, with self-interaction taken out, traps its hole, and the hybrid binds it less than that study does, and by under 0.6 eV if at all, on a structure from that study. It isn't known whether the defect can turn positive.", "Counting from the valence-band top, the study from r²SCAN's energies, in the same gap, has (0/−1) at 1.02 eV. That study's energy at a charge of 0 isn't plain r²SCAN's, whose self-interaction tends to spread a carrier. The trapped hole's energy is taken from its orbital, as calculated in the same structure without that carrier.", "At a charge of −1, it has 6 O at 2.15 to 2.24 Å, where Mg had 6 O at 2.12 to 2.15 Å.", "With self-interaction taken out, the study in r²SCAN traps a hole 1.02 eV from the valence-band top, at a charge of 0. Methods can differ by half an eV or more on such a carrier, even on one structure.", "These further numbers aren't settled. A state at a charge of 0 isn't counted, since a carrier is bound less than in r²SCAN with its self-interaction taken out. If it is counted, then by HSE06's own states, at 0 and −1, (0/−1) lies 0.47 eV above the valence-band top.", "No starting structure put a second hole into the first one's distortion, so a state with two may lie lower than any here, which would deepen its level or add one.", "HSE06 often makes so wide a gap too narrow, by a few tenths of an eV or, in the widest, by over 2 eV, so levels may lie further from one edge or both than is given, and one just inside the true gap may be missed."]}, "run_times": {"this_property": ["Our DFT code, r²SCAN single point (6 atoms, 144 k-points): 4 s on 4 vCPUs (Intel Xeon 6975P-C).", "Our DFT code, HSE06 single point with band energies (6 atoms, 144 k-points, bands at 3 k-points): 22 s on 16 vCPUs (Intel Xeon).", "Our DFT code, r²SCAN single point with band energies (6 atoms, 400 k-points, bands at 4 k-points): 8 s on 4 vCPUs (Intel Xeon).", "Our DFT code, r²SCAN DFPT Γ-point phonons, permittivity and Born charges with their ground state (6 atoms, 243 k-points, further k-points of its own for the field's response): 14 s on 16 vCPUs (AMD EPYC).", "pydefect, finite-size charge corrections, 16 runs: 2 to 3 s each on 4 vCPUs (AMD EPYC), summing to 34 s.", "Its runs, timed or not, include those on the perfect crystal, and the semilocal search for the defect's structures."]}}